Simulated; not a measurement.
{"property": "capture of carriers at a defect's level", "host": "α-Al₂O₃", "formula": "Al2O3", "space_group": "R-3c", "defect": "C on a site of O", "symbol": "C_O", "level": "(-1/-2)", "method": "Every value is calculated by DFT, and not measured, in our plane-wave PAW DFT code. Each is under its method's name: the screened hybrid HSE06; DD-r²SCAN, which is r²SCAN with a share of 1/ε∞ = 0.322 of unscreened exact exchange; the middle-range hybrid HISS; or plain r²SCAN, whose gap is too narrow. The cell has 190 sites, on r²SCAN's lattice, with one mean-value k-point and smooth cutoffs centred on 510 eV (HSE06 and HISS) and 540 eV (DD-r²SCAN and r²SCAN). Each charge's start came from a search of many sites, shapes and spins in r²SCAN and HSE06, on an earlier build. HSE06 relaxed those starts. To find two states that a downhill path joins, one charge's structure is then given the other charge and relaxed. Each method relaxed both states at those spins, and followed each along the line through the minima, with closed shells kept unpolarised. Lower electronic states were searched for at both minima's structures, and not at the other points. The points take a looser SCF tolerance than the default, which moved a test's energy by under 0.2 meV. Where the carrier leaves its orbital on the defect, the difference of the two curves is extended as a straight line. Levels have Kumagai and Oba's correction (Phys. Rev. B 89, 195205), and count from that method's own band edges. The ions beyond the cell are added, as a second vibration that a point charge displaces, to the relaxation energies, Huang–Rhys factors, light, barriers and cross-sections. Cross-sections follow Alkauskas, Yan and Van de Walle (Phys. Rev. B 90, 075202), on each method's anharmonic curves. All take HSE06's electron–phonon coupling with the bands within 26 meV of the edge, uncorrected for the cell's charge, and a point charge's Sommerfeld factor at HSE06's harmonic mean mass. That analysis is by our own code. There is no spin–orbit coupling, dispersion term, vibrational entropy or narrowing of the gap by vibrations.", "lab_check": {"result": "This kind missed most of the marks that were set before it was compared with measurements. Only its levels passed. The figures are HSE06's, mostly for Si, Ge and GaN, and no gate oxide or silicon nitride was checked.", "levels": "Passed in HSE06 and DD-r²SCAN, and missed in the other two. 55 of 57 were found, and missed by 0.13 eV on average (10% of the gap), and by up to 0.67. DD-r²SCAN's missed by 0.13, HISS's by 0.18 and r²SCAN's by 0.28. Differences within a host missed by 0.14 eV, which is 90% of their mean size, though those over 0.2 eV had the right sign in 93% of pairs. The only three in oxides (Ga₂O₃ and ZnO) were all about 0.4 eV too shallow (34 to 71% of their depth). HSE06's gaps of GaN and AlN are 8% too narrow, and the other hybrids' 5 to 16% too wide. Oxides' gaps may be further off.", "relaxation_energies": "Missed. 20 were too large by 0.17 eV on average (53% of the measured mean), as an offset and not a factor, and the other hybrids' were larger still. In GaN about 0.07 eV of that comes from how the measured ones are defined. Changes within a host were good to 28%, and those over 0.1 eV had the right sign in 96% of pairs. Ten phonon energies were 37% too low, largely as they leave out the ions beyond the cell.", "light": "Missed. All 16 energies were too low, by 0.45 eV on average (17%; DD-r²SCAN's missed by 12% and HISS's by 11%) and by up to 1.3 in ZnO, though changes over 0.2 eV within a host all had the right sign. Ten widths in GaN were within 11% on average, but their order was unreliable.", "cross_sections": "Missed badly. 30 of 44 got a value. The 16 that release under three times their relaxation energy were off by a median factor of 10, and by up to 10⁵. The other 14 were off by a median factor of about 6,000, and by up to 10¹⁰ or more, nearly all too low, as were all 7 at attractive centres.", "barriers": "Missed. The cross-sections' own had a value for only 11, which missed by 0.02 eV on average, or as much as their size. Of the 16 classical barriers on the curves, 8 were under 0.1 eV, and the rest were 0.12 to 2.3 eV. So a high barrier or a small cross-section here doesn't show that the real capture is slow."}, "known_error": "A random sample, of 69 levels of 25 defects, was repeated in HSE06 in a cell about twice as large, at one k-point. In gaps over 2 eV the levels moved by 0.3% of the gap on average, the relaxation energies by 1.5% of their mean and the barriers by 5% of theirs. In narrower gaps those were 1.3%, 7% and 27%, the last mostly in a few cases. Cross-sections typically moved under twofold, but at worst by over 10⁵ (in Ge). By the later, fuller set of those repeats, about one in nine distances between the minima, and one in seven Huang–Rhys factors, moved by 10% or more. Searching 26 crossings in all coordinates changed their barriers by about 20% of their mean, and lowered 5 by over 0.1 eV. In a small cell, VASP's HSE06 repeated 172 sums of the two relaxation energies to 0.3% of their mean in the wider gaps, and to 0.5% in the narrower. In one more it ended in another electronic state, and was 55% higher. A barrier that rests on an extended curve is rough. Searching 61 defects again, with three times the random moves, found a lower state at 7 of their 183 stable charges (4%).", "definitions": "Q is the mass-weighted distance along the straight line from the higher charge's minimum (x = 0) to the lower's (x = 1). A charge's relaxation energy is its energy at the other's structure above its own minimum. Its phonon energy is from the cell's curvature along Q about that minimum, and its Huang–Rhys factor counts the phonons in its relaxation. A barrier on the curves is the least classical energy at which the two states meet, with the carrier at its band's edge. Tunnelling or a crossing off the line can make a real activation energy far lower, and a repulsive centre's field adds to it. Marcus's is (released − λ)²/4λ, for the mean relaxation energy λ, where the two are within twofold. A capture is inverted if it releases more than the final charge's relaxation energy. Light's energies are vertical ones, between the level and that band's edge. They're given where they lie in the gap and both charges keep the carrier on the defect, and don't show that it glows. A width is at half height, for a Gaussian. It takes one vibration along the line for all those in the cell, and so is narrower than they would give wherever soft and stiff ones both take part. A cross-section is for direct capture by many phonons alone, into one final structure, and is the coefficient over √(3kT/m), with the density-of-states mass. It leaves out capture through excited or hydrogen-like states, other vibrations, Auger capture and light, so a real one can be far larger. The carrier is taken to be in its band, though many oxides trap holes by themselves. A host's atom between the sites, with an empty site beside it, has sometimes just swung aside by about 1 Å, with its bonds whole. A small v is a vacancy.", "band_gap_eV": {"HSE06": 8.11, "DD-r²SCAN": 10.15, "HISS": 9.45, "r²SCAN": 7.15}, "level_above_valence_band_eV": {"HSE06": 5.57, "DD-r²SCAN": 6.82, "HISS": 6.35, "r²SCAN": 4.88}, "distance_between_the_minima_u½Å": {"HSE06": 1.28, "DD-r²SCAN": 1.31, "HISS": 1.32, "r²SCAN": 1.28}, "longest_move_of_an_atom_Å": {"HSE06": 0.1, "DD-r²SCAN": 0.11, "HISS": 0.11, "r²SCAN": 0.1}, "part_of_each_relaxation_energy_from_ions_beyond_the_cell_eV": 0.39, "states": [{"charge": -1, "net_spin_μB": 1, "structure_in_HSE06": "One C lies on a 4-fold site of O, with 4 Al at 1.88 to 1.97 Å.", "relaxation_energy_eV": {"HSE06": 1.32, "DD-r²SCAN": 1.39, "HISS": 1.4, "r²SCAN": 1.31}, "phonon_energy_meV": {"HSE06": 69, "DD-r²SCAN": 69, "HISS": 70, "r²SCAN": 69}, "Huang_Rhys_factor": {"HSE06": 17.0, "DD-r²SCAN": 18.0, "HISS": 18.0, "r²SCAN": 17.0}}, {"charge": -2, "net_spin_μB": 0, "structure_in_HSE06": "One C lies on a 4-fold site of O, with 4 Al at 1.82 to 1.89 Å.", "relaxation_energy_eV": {"HSE06": 1.31, "DD-r²SCAN": 1.37, "HISS": 1.37, "r²SCAN": 1.3}, "phonon_energy_meV": {"HSE06": 69, "DD-r²SCAN": 69, "HISS": 69, "r²SCAN": 68}, "Huang_Rhys_factor": {"HSE06": 17.0, "DD-r²SCAN": 18.0, "HISS": 18.0, "r²SCAN": 17.0}}], "electron_capture": {"reaction": "C_O(-1) + e⁻ → C_O(-2)", "centre": "repulsive", "energy_released_eV": {"HSE06": 2.54, "DD-r²SCAN": 3.33, "HISS": 3.1, "r²SCAN": 2.27}, "Marcus's_barrier_eV": {"HSE06": 0.29, "DD-r²SCAN": 0.69, "HISS": 0.53, "r²SCAN": 0.18}, "emitted_light_eV": {"HSE06": 1.24, "DD-r²SCAN": 1.96, "HISS": 1.72, "r²SCAN": 0.98}, "its_width_at_0_K_eV": {"HSE06": 0.76, "DD-r²SCAN": 0.77, "HISS": 0.78, "r²SCAN": 0.75}, "absorbed_light_that_frees_the_carrier_eV": {"HSE06": 3.87, "DD-r²SCAN": 4.72, "HISS": 4.5, "r²SCAN": 3.58}, "doubts_on_the_cross_section": "The coupling along the line is very weak, as it is where symmetry forbids it, so other vibrations, or a band just past the edge, may carry the capture.", "direct_multiphonon_cross_section_at_300_K_cm²": {"HSE06": 8.7e-24, "DD-r²SCAN": "under 1e-24", "HISS": "under 1e-24", "r²SCAN": 5.2e-23}, "in_HSE06": {"coupling_eV_per_u½Å": 0.0003, "coupling_taken_at": "C_O(-2)", "Sommerfeld_factor_at_300_K": 0.011, "coefficient_at_300_K_cm³_per_s": 1.6e-16, "cross_section_cm²": {"150 K": 1.7e-24, "450 K": 2.7e-23}, "its_activation_energy_near_300_K_eV": 0.07}}, "hole_capture": {"reaction": "C_O(-2) + h⁺ → C_O(-1)", "centre": "attractive", "energy_released_eV": {"HSE06": 5.57, "DD-r²SCAN": 6.82, "HISS": 6.35, "r²SCAN": 4.88}, "barrier_on_the_curves_eV": {"HSE06": "over 2.5", "DD-r²SCAN": "over 2.5", "HISS": "over 2.5", "r²SCAN": "over 2.5"}, "Marcus's_barrier_eV": {"HSE06": "over 2.5", "DD-r²SCAN": "over 2.5", "HISS": "over 2.5", "r²SCAN": 2.45}, "emitted_light_eV": {"HSE06": 4.25, "DD-r²SCAN": 5.43, "HISS": 4.95, "r²SCAN": 3.57}, "its_width_at_0_K_eV": {"HSE06": 0.77, "DD-r²SCAN": 0.79, "HISS": 0.79, "r²SCAN": 0.76}, "absorbed_light_that_frees_the_carrier_eV": {"HSE06": 6.88, "DD-r²SCAN": 8.19, "HISS": 7.72, "r²SCAN": 6.18}, "doubts_on_the_cross_section": "In HSE06 the capture releases over three times its relaxation energy, where one vibration gives far too little, and other routes usually take over. An attractive centre often captures much faster through its hydrogen-like states.", "direct_multiphonon_cross_section_at_300_K_cm²": {"HSE06": "under 1e-24", "DD-r²SCAN": "under 1e-24", "HISS": "under 1e-24", "r²SCAN": "under 1e-24"}, "in_HSE06": {"coupling_eV_per_u½Å": 0.0066, "coupling_taken_at": "C_O(-1)", "Sommerfeld_factor_at_300_K": 31.0}}, "agreement_between_methods": {"the_level_lies": {"in the gap's upper half": "HSE06, DD-r²SCAN, HISS and r²SCAN"}, "the_lower_barrier_on_the_curves_is": {"the electron's": "HSE06, DD-r²SCAN, HISS and r²SCAN"}, "the_electron's_capture_is": {"inverted": "HSE06, DD-r²SCAN, HISS and r²SCAN"}, "the_hole's_capture_is": {"inverted": "HSE06, DD-r²SCAN, HISS and r²SCAN"}, "range_of_λ_among_the_hybrids_as_percent_of_its_mean": 5}, "atoms_in_HSE06": {"orbital_that_takes_the_carrier": "By Löwdin's projections at x = 0.5 and one k-point, which can make like atoms differ, it has 68% on C1 (mostly p), and 0% on the half of the atoms that is furthest from the defect.", "bonds_and_near_distances_that_change_most_Å_from_-1_to_-2": ["Al2–O4 1.993 → 2.082", "Al1–O5 1.993 → 2.081", "Al2–O6 1.951 → 2.035", "Al1–O7 1.951 → 2.034", "Al3–O2 1.958 → 2.039", "Al4–O1 1.957 → 2.037"], "columns": "atom | place at x = 0, in Å from the defect's middle | move to x = 1, in Å | moments at x = 0 and 1, in μB | Bader charges likewise", "nearest_atoms": ["C1 | 0.00 0.00 0.00 | 0.02 0.03 0.00 | 0.58 0.00 | -2.34 -2.99", "Al1 | 0.73 -1.51 -0.86 | 0.00 0.05 0.09 | 0.05 0.00 | 2.54 2.52", "Al2 | -1.67 -0.12 0.86 | 0.04 0.02 -0.09 | 0.05 0.00 | 2.54 2.52", "Al3 | 0.82 1.22 -1.30 | -0.07 -0.03 0.01 | 0.06 0.00 | 2.56 2.54", "Al4 | 0.65 1.32 1.30 | 0.01 -0.07 -0.01 | 0.06 0.00 | 2.56 2.54", "O1 | 0.02 2.64 0.01 | -0.01 0.03 -0.01 | 0.01 0.00 | -1.73 -1.74", "O2 | 2.28 1.33 -0.01 | 0.03 0.01 0.01 | 0.01 0.00 | -1.73 -1.74", "O3 | -0.90 1.40 -2.16 | -0.03 0.05 -0.07 | 0.04 0.00 | -1.72 -1.74", "O4 | -0.95 -1.39 2.23 | -0.01 -0.02 0.02 | 0.01 0.00 | -1.73 -1.74", "O5 | -0.73 -1.52 -2.23 | -0.01 -0.01 -0.02 | 0.01 0.00 | -1.73 -1.74", "O6 | -3.12 -0.09 2.17 | 0.00 0.00 -0.01 | 0.00 0.00 | -1.73 -1.73", "O7 | 1.48 -2.74 -2.18 | 0.00 0.00 0.01 | 0.00 0.00 | -1.73 -1.73"]}, "curves_in_HSE06": {"columns": "x | Q in u½Å | the cell's energy in eV above its own minimum, of C_O(-1) | of C_O(-2). Brackets mark a point that the curve leaves out, as one charge's electrons are changing their state there or before it, and a dash one that wasn't obtained.", "points": ["-1.66 | -2.14 | 2.600 | (6.181)", "-1.22 | -1.57 | 1.400 | 4.406", "-0.80 | -1.03 | 0.600 | 2.924", "-0.39 | -0.50 | 0.141 | 1.749", "0.00 | 0.00 | 0.000 | 0.914", "0.25 | 0.32 | 0.058 | 0.516", "0.50 | 0.64 | 0.232 | 0.230", "0.75 | 0.96 | 0.523 | 0.058", "1.00 | 1.28 | 0.930 | 0.000", "1.39 | 1.78 | 1.794 | 0.141", "1.80 | 2.31 | 3.013 | 0.602", "2.22 | 2.85 | 4.568 | 1.402", "2.66 | 3.41 | 6.520 | 2.602"]}, "host_crystal": {"primitive_cell_Å": ["-4.7596 0.0000 0.0000", "2.3798 -4.1219 0.0000", "-2.3798 1.3740 4.3321"], "supercell_matrix": [[-2, -3, -1], [0, 2, -1], [3, 0, -1]], "nearest_image_Å": 12.7, "means_over_directions_in_r²SCAN": {"optical_permittivity": 3.1, "static_permittivity": 10.1, "mean_longitudinal_optical_phonon_meV": 108}, "masses_of_one_band_and_valley_in_HSE06": {"electron": {"density_of_states": 0.38, "harmonic_mean": 0.38}, "hole": {"density_of_states": 2.1, "harmonic_mean": 0.9}}}, "notes_on_the_results": {"notes_with_values_in_HSE06_unless_they_name_another_method": ["This C_O(-2) lies 0.20 eV above the lowest that was found at that charge, and so is metastable. The level between the two charges' lowest states is at 5.37 eV from the valence band's edge."]}, "run_times": ["HSE06 relaxation and search for lower electronic states in our DFT code, 4 runs (190 atoms): 17 to 23 s each on one H100.", "HSE06 in our DFT code: both charges' relaxations, the points of both curves, and the searches for lower electronic states (190 atoms): 137 s on one H100.", "HSE06 relaxation of the perfect supercell, and band edges in the primitive cell, in our DFT code (190 atoms): 22 s on one H200.", "HSE06 electron–phonon couplings with the band edges in our DFT code (190 atoms): 102 s on one H100.", "DD-r²SCAN in our DFT code: both charges' relaxations, the points of both curves, and the searches for lower electronic states (190 atoms): 183 s on one H100.", "DD-r²SCAN relaxation of the perfect supercell, and band edges in the primitive cell, in our DFT code (190 atoms): 14 s on one H200.", "HISS in our DFT code: both charges' relaxations, the points of both curves, and the searches for lower electronic states (190 atoms): 178 s on one H100.", "HISS relaxation of the perfect supercell, and band edges in the primitive cell, in our DFT code (190 atoms): 28 s on one H200.", "r²SCAN in our DFT code: both charges' relaxations, the points of both curves, and the searches for lower electronic states (190 atoms): 628 s on 32 vCPUs (AMD EPYC 9755).", "r²SCAN relaxation of the perfect supercell, and band edges in the primitive cell, in our DFT code (190 atoms): 12 s on 32 vCPUs (AMD EPYC)."]}